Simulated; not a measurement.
{"formula": "Mg2Ge", "space_group": "Fm-3m", "property": "relaxed structure and ground state", "method": {"name": "r²SCAN", "program": "dft", "in_general": "The crystal is relaxed with density functional theory in a plane-wave PAW code, using r²SCAN, a meta-GGA functional, with spin. DFT starts from a learned potential's guess (PET-MAD or PET-OMat) where that lies near the starting structure, and from the starting structure too where the guess goes far. A few collinear magnetic orders are tried wherever a moment survives, and the relaxation keeps the starting symmetry unless such an order lowers it. All this is at 0 K, for perfectly ordered crystals, without zero-point energy, spin–orbit coupling, a Hubbard U or long-range dispersion forces."}, "structure": {"cell": {"a": 6.367}, "sites": [["Mg", "8c", 0.25, 0.25, 0.25], ["Ge", "4a", 0, 0, 0]], "relaxed_in": "r²SCAN", "starting_structure": "a measured one from the Crystallography Open Database", "before_relaxation": {"space_group": "Fm-3m", "cell": {"a": 6.378}, "sites": [["Mg", "8c", 0.25, 0.25, 0.25], ["Ge", "4a", 0, 0, 0]]}}, "values": {"volume_Å3_per_atom": 21.51, "density_g_per_cm3": 3.12, "formation_energy_eV_per_atom": -0.351, "cohesive_energy_eV_per_atom": 2.79, "band_gap_eV": 0.44, "least_direct_gap_eV": 1.67, "magnetic_order": "none"}, "measured": ["Measured at an unlisted temperature: a = 6.378 Å (Wyckoff, Crystal Structures, volume 1, 1963; COD 9009014). That cell is probably in the old kX units, and so may be 0.2% too short. The relaxed volume is 0.5% smaller."], "notes_on_the_results": {"notes": ["Relaxed Mg₂Ge: space group Fm-3m, 3 atoms in the primitive cell, 21.51 Å³ per atom, 3.12 g/cm³", "Neighbours: Mg has 4 Ge at 2.76 Å and 6 Mg at 3.18 Å. Ge has 8 Mg at 2.76 Å [cube].", "Formation energy: −0.351 eV per atom, from hcp Mg (space group P6_3/mmc) and Ge (space group Fd-3m).", "Magnetism: no moments survive from a start with parallel spins.", "Band gap (r²SCAN): 0.44 eV, indirect, from Γ to X. The least direct gap is 1.67 eV, at Γ."]}, "run_times": {"this_calculation": ["The learned potential PET-MAD, first guess at the structure, which DFT may not use (3 atoms): 15 s on 4 vCPUs (AMD EPYC).", "r²SCAN single point, 2 runs (3 atoms): 2 s (5×5×5 k-mesh, spin-polarised) and 5 s (8×8×8 k-mesh) on 4 vCPUs (Intel Xeon).", "r²SCAN relaxation (3 atoms, 7×7×7 k-mesh, 2 steps): 7 s on 4 vCPUs (Intel Xeon).", "r²SCAN single point with band energies, 3 runs (3 atoms, 7×7×7 k-mesh): from 1 s (bands at 12 k-points) to 5 s (bands at 72 k-points) on 4 vCPUs (Intel Xeon), summing to 7 s.", "Together these used 2.4 vCPU-minutes."]}}